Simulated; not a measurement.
{"film": "amorphous Al₂SiO₅", "guest": "Mo", "charge": "+2", "method": "Plane-wave PAW DFT in our DFT code, at Γ, in fixed periodic cells with one added atom of the guest. Many starts were proposed by a learned potential, and r²SCAN found every structure here, with a cutoff of 330 eV, coarse grids and a held total spin. Energies are single points at those structures, with a free spin and the program's search for lower electronic states, in r²SCAN, r²SCAN+rVV10 and PBEsol at 570 eV, and in HSE06 and DD-PBE0 at 510 eV. (The cutoffs are smooth, and the program's warnings quote their upper ends, 10% higher.) Another method may prefer another site, spin or path than r²SCAN's. DD-PBE0 is PBE0 with 1/ε∞ of exact exchange, here 0.39. A full shell with a wide gap was tested for a magnetic state only in r²SCAN. There is no spin–orbit coupling, and no thermal or zero-point term. A cell's highest filled and lowest empty Kohn–Sham levels are given where they lie at the guest, shifted for its images, which can put them outside the gap.", "cells": "The film is modelled by 6 periodic cells, with no surface, which were chosen from 8 for a low energy, a wide gap and few dangling bonds. First the learned potential PET-MAD-S 1.6 quenched them from the melt at a median rate of about 70 K/ps, with springs to keep hot anions from pairing. r²SCAN, in an earlier build of our DFT code, then aged each by keeping whichever of over 100 local disturbances lowered it, and r²SCAN+rVV10 relaxed it to zero stress. This record uses 2 of them.", "check_against_measurements": "This film and charge haven't been checked. In the method's main check, which it missed, singly charged ions' barriers in SiO₂ and As₂Se₃ were about a quarter too low. Six looser comparisons were from 56% too low to 31% too high, and four disputed or doubtful measurements were missed by factors of 2 to 9.", "known_errors": "Cells' barriers scatter by a median 21% of their mean. A missed chain leaves a barrier too high, and a missed site too low. Searched twice as hard from another seed, 11 barriers under 2.8 eV moved by a mean of 7% (37% at worst). Higher ones are usually too high: 11 moved by a mean of 12% (39% at worst), mostly downwards. The RPA, at r²SCAN's structures, differed from 113 full shells' barriers by a mean of 4%, and VASP's r²SCAN from 14 barriers by 1%. In cells four times as large, 9 barriers at charge +1 moved by a mean of 1.4%, and 3 other saddles weren't found again. Real films have rarer and deeper traps, and other defects, than a few small cells do.", "film_alone": {"atoms_in_a_cell": {"Al": 28, "O": 70, "Si": 14}, "density_g_per_cm3": 2.85, "r²SCAN_permittivity_at_Γ_as_a_median_of_three_cells": {"static": 6.53, "optical": 2.55}, "gap_at_Γ_eV": {"r²SCAN": 4.64, "r²SCAN+rVV10": 4.55, "PBEsol": 3.92, "HSE06": 5.75, "DD-PBE0": 7.94}}, "definitions": "A cell's barrier is the highest top on the lowest chain of hops found that takes the guest from its lowest site to a site at least 10 Å away, and counts from the lowest site. The search, in r²SCAN, pulled the guest from the low sites in many directions, ran elastic bands between some of them, converged the saddles that mattered, and relaxed to both sides of each. The other methods were run only at the first site and r²SCAN's one or two highest tops, so they can miss their own highest. It's that atom's own barrier, with no field and no other defect. The charge is the whole cell's, and the barrier has no correction for its images. The film's strain energy is that of its atoms as they stand, with the guest taken away, over the untouched film. Its lasting change compares the last site with the first, each emptied and relaxed. Two of the film's atoms count as bonded up to 0.33 Å over their covalent radii's sum, unless both are Si, Ge, B or P and they share two or more N, O or C neighbours. A bond is listed as broken or made only if their distance also changes by over 0.5 Å, and a metal's contacts with metals, Si or Ge aren't listed.", "this_charge's_mean_energy_over_the_stablest_at_mid-gap_eV": {"r²SCAN": 0.0, "HSE06": 0.0}, "mean_barrier_eV": {"r²SCAN": 2.63, "r²SCAN+rVV10": 2.63, "PBEsol": 2.34, "HSE06": 2.55, "DD-PBE0": 2.64}, "methods_spread_percent_of_r²SCAN's": 11, "methods_agree_on_the_cells'_order": true, "rates": {"about": "log₁₀ of the rate a second of such a move, from each method's mean barrier, with an assumed prefactor of 10¹³ a second, no field, and the film and the charge unchanged. An error of 0.2 eV is 1.5 powers of ten at 400 °C.", "100 °C": {"r²SCAN": -22.5, "r²SCAN+rVV10": -22.5, "PBEsol": -18.6, "HSE06": -21.4, "DD-PBE0": -22.7, "r²SCAN's_slowest_and_fastest_cells": [-27.0, -18.0]}, "400 °C": {"r²SCAN": -6.7, "r²SCAN+rVV10": -6.7, "PBEsol": -4.5, "HSE06": -6.1, "DD-PBE0": -6.8, "r²SCAN's_slowest_and_fastest_cells": [-9.2, -4.2]}}, "by_cell": {"cell 1": {"search": "9 paths that a learned potential proposed, 359 pulls (6 of them drawing together atoms of the film that had lost a bond) and 8 bands met 136 sites and 35 converged saddles, in 11,537 force calls, of which the last 7,276 gained little or nothing.", "barrier_eV": {"r²SCAN": 2.96, "r²SCAN+rVV10": 2.98, "PBEsol": 2.54, "HSE06": 2.8, "DD-PBE0": 2.87}, "r²SCAN": {"lowest_site": {"film's_bonds_changed": {"broken": {"Al–O": 6, "Si–O": 1}, "made": {"Al–O": 3, "Si–O": 1}}, "neighbours_Å": "O 2.14, O 2.15, O 2.29, O 2.32, O 2.73", "guest's_Bader_charge_e": 1.43, "cell's_moment_μB": 4.0, "guest's_Hirshfeld_moment_μB": 3.38, "highest_filled_level": {"over_the_film's_valence_edge_eV": 1.25, "share_on_the_guest": 0.74}, "film's_strain_energy_eV": 2.64, "atoms_within_3.6_Å_of_the_guest_xyz": "O 1.72 -0.35 1.23; O -0.35 1.79 1.14; O 0.60 -2.15 -0.49; O -1.40 0.69 -1.71; O 0.71 2.26 -1.36; Si -0.27 1.63 -2.46; O 0.17 -1.96 2.34; Al 1.80 -2.27 1.12; Al 0.66 3.03 0.24; Al -1.11 -2.97 -0.74; O 0.31 0.25 -3.24; O -2.03 -1.86 -1.80; O -3.32 -0.11 0.06; Si -0.41 1.78 2.82; Al 2.91 0.97 1.55; O 2.31 2.44 0.77; Si -1.43 -2.26 2.22; Al -1.47 -0.66 -3.09; O -1.80 -2.93 0.82; O -2.43 -0.96 2.44; Al 1.54 -2.59 -1.93; O 0.36 0.62 3.51"}, "highest_top": {"distance_from_the_lowest_site_Å": 8.2, "film's_bonds_changed_since_then": {"broken": {"Al–O": 3}, "made": {"Al–O": 3, "Si–O": 1}}, "neighbours_Å": "O 2.11, O 2.12, O 2.20, O 2.31, O 2.44, Si 2.51, O 2.73", "guest's_Bader_charge_e": 1.41, "cell's_moment_μB": 4.0, "guest's_Hirshfeld_moment_μB": 3.28, "highest_filled_level": {"over_the_film's_valence_edge_eV": 1.33, "share_on_the_guest": 0.71}, "lowest_empty_level": {"over_the_film's_valence_edge_eV": 3.02, "share_on_the_guest": 0.54}, "film's_strain_energy_eV": 3.59, "atoms_within_3.6_Å_of_the_guest_xyz": "O -1.73 -1.20 -0.18; O 0.82 -1.94 -0.29; O -0.83 1.85 0.87; O 1.51 0.97 1.45; O 0.97 2.10 -0.79; Si 0.79 2.24 0.80; Si -0.69 -2.56 -0.34; O 2.60 -0.08 -0.85; Al 2.77 -0.22 1.05; Si -2.89 -0.29 -0.91; Al -2.09 2.63 -0.12; O -2.41 0.12 -2.38; Al 2.59 -1.92 -1.27; O -3.26 1.17 -0.26; O -0.11 -1.10 3.34; O -0.99 -3.24 1.11"}, "hops": [{"top_eV": 1.09, "neighbours_at_the_top_Å": "O 2.08, O 2.27, O 2.41, O 2.43", "next_site_eV": 0.53, "neighbours_there_Å": "O 2.09, O 2.09, O 2.16, O 2.18", "guest_moves_Å": 1.7, "film's_largest_move_Å": 0.7}, {"top_eV": 2.01, "neighbours_at_the_top_Å": "O 2.08, O 2.10, O 2.13, O 2.16", "next_site_eV": 0.86, "neighbours_there_Å": "O 2.03, O 2.19, O 2.21, O 2.26", "guest_moves_Å": 1.6, "film's_largest_move_Å": 1.7, "lesser_sites_passed": 3}, {"top_eV": 1.58, "neighbours_at_the_top_Å": "O 2.12, O 2.14, O 2.21, O 2.65, O 2.74", "next_site_eV": 0.81, "neighbours_there_Å": "O 2.11, O 2.19, O 2.19, O 2.33, O 2.45", "guest_moves_Å": 2.2, "film's_largest_move_Å": 0.6, "lesser_sites_passed": 1}, {"top_eV": 2.58, "neighbours_at_the_top_Å": "O 2.07, O 2.10, O 2.21, O 2.35, O 2.61", "next_site_eV": 0.58, "neighbours_there_Å": "O 2.10, O 2.16, O 2.23, O 2.26", "guest_moves_Å": 4.4, "film's_largest_move_Å": 0.6, "lesser_sites_passed": 1}, {"top_eV": 1.29, "neighbours_at_the_top_Å": "O 2.10, O 2.15, O 2.23, O 2.26, O 2.79", "next_site_eV": 0.25, "neighbours_there_Å": "O 2.09, O 2.15, O 2.21, O 2.24", "guest_moves_Å": 0.0, "film's_largest_move_Å": 1.6}, {"top_eV": 2.96, "neighbours_at_the_top_Å": "O 2.11, O 2.12, O 2.20, O 2.31, O 2.44, Si 2.51, O 2.73", "next_site_eV": 0.16, "neighbours_there_Å": "O 2.10, O 2.13, O 2.27, O 2.65", "guest_moves_Å": 4.8, "film's_largest_move_Å": 0.4}], "film's_bonds_changed_at_the_end": {"broken": {"Al–O": 1}, "made": {"Al–O": 3, "Si–O": 1}}, "lasting_change_in_the_film_eV": 0.0}}, "cell 2": {"search": "434 pulls and 19 bands met 146 sites and 32 converged saddles, in 12,885 force calls, of which the last 3,900 gained little or nothing.", "barrier_eV": {"r²SCAN": 2.3, "r²SCAN+rVV10": 2.29, "PBEsol": 2.15, "HSE06": 2.3, "DD-PBE0": 2.41}, "r²SCAN": {"lowest_site": {"film's_bonds_changed": {"broken": {"Al–O": 4, "Si–O": 1}, "made": {"Al–O": 2, "Si–O": 1}}, "neighbours_Å": "O 2.09, O 2.16, O 2.23, O 2.26, O 2.58", "guest's_Bader_charge_e": 1.47, "cell's_moment_μB": 4.0, "guest's_Hirshfeld_moment_μB": 3.37, "highest_filled_level": {"over_the_film's_valence_edge_eV": 0.87, "share_on_the_guest": 0.74}, "film's_strain_energy_eV": 1.68, "atoms_within_3.6_Å_of_the_guest_xyz": "O -0.72 1.95 -0.21; O 1.12 -0.05 -1.85; O 0.93 -2.02 0.18; O -1.15 0.69 1.82; O -0.97 -1.49 -1.87; Si -1.11 2.28 1.37; Al 2.46 -1.36 0.75; O 2.97 0.17 0.05; Si 0.32 -1.17 -2.75; O -2.20 -2.03 0.50; Si -2.38 -1.88 -1.10; O -0.49 -1.53 2.98; Si -1.48 -0.29 3.10; O 2.25 -0.94 2.44; Al -1.08 2.97 -1.59; Si 0.41 -3.57 0.07"}, "highest_top": {"distance_from_the_lowest_site_Å": 6.6, "film's_bonds_changed_since_then": {"broken": {"Al–O": 4, "Si–O": 2}, "made": {"Al–O": 5, "Si–O": 1}}, "neighbours_Å": "O 2.04, O 2.04, O 2.18, O 2.62, O 2.79", "guest's_Bader_charge_e": 1.4, "cell's_moment_μB": 4.0, "guest's_Hirshfeld_moment_μB": 3.37, "highest_filled_level": {"over_the_film's_valence_edge_eV": 1.68, "share_on_the_guest": 0.73}, "film's_strain_energy_eV": 3.78, "atoms_within_3.6_Å_of_the_guest_xyz": "O -1.97 0.45 0.30; O -0.35 1.67 -1.12; O -0.38 -0.67 2.04; O 2.16 -0.44 1.42; Si 1.01 -1.49 2.04; O 0.68 -2.59 0.80; Al -2.01 0.04 2.00; Al -2.14 1.51 -1.15; O 0.56 -1.35 -2.56; Si 0.77 2.11 -2.17; O 1.87 0.90 -2.40; O 2.12 2.25 1.33; Si 2.77 0.98 2.02"}, "hops": [{"top_eV": 1.02, "neighbours_at_the_top_Å": "O 2.13, O 2.17, O 2.19, O 2.48, O 2.48", "next_site_eV": 0.26, "neighbours_there_Å": "O 2.11, O 2.19, O 2.25, O 2.34, O 2.71", "guest_moves_Å": 3.4, "film's_largest_move_Å": 0.6, "lesser_sites_passed": 2}, {"top_eV": 0.96, "neighbours_at_the_top_Å": "O 2.07, O 2.34, O 2.46, O 2.59", "next_site_eV": 0.62, "neighbours_there_Å": "O 2.14, O 2.20, O 2.40, O 2.44", "guest_moves_Å": 0.7, "film's_largest_move_Å": 1.2, "lesser_sites_passed": 3}, {"top_eV": 1.82, "neighbours_at_the_top_Å": "O 2.02, O 2.26, O 2.41, O 2.44, Al 3.16", "next_site_eV": 0.52, "neighbours_there_Å": "O 2.21, O 2.22, O 2.25, O 2.31", "guest_moves_Å": 4.6, "film's_largest_move_Å": 1.1, "lesser_sites_passed": 2}, {"top_eV": 2.3, "neighbours_at_the_top_Å": "O 2.04, O 2.04, O 2.18, O 2.62, O 2.79", "next_site_eV": 1.65, "neighbours_there_Å": "O 2.02, O 2.09, O 2.17, O 2.27", "guest_moves_Å": 3.5, "film's_largest_move_Å": 1.4, "lesser_sites_passed": 2}, {"top_eV": 1.96, "neighbours_at_the_top_Å": "O 2.11, O 2.12, O 2.37, O 2.42, O 2.50", "next_site_eV": 0.0, "neighbours_there_Å": "O 2.06, O 2.14, O 2.27, O 2.49", "guest_moves_Å": 1.3, "film's_largest_move_Å": 1.6, "lesser_sites_passed": 1}, {"top_eV": 1.59, "neighbours_at_the_top_Å": "O 2.03, O 2.27, O 2.52", "next_site_eV": 1.28, "neighbours_there_Å": "O 2.23, O 2.25, O 2.30, O 2.32", "guest_moves_Å": 2.5, "film's_largest_move_Å": 0.3}], "film's_bonds_changed_at_the_end": {"broken": {"Al–O": 8, "Si–O": 2}, "made": {"Al–O": 12, "Si–O": 1}}, "lasting_change_in_the_film_eV": 0.84}}}, "doubts": ["Some of these results are doubtful; see the notes after them."], "notes_on_the_results": {"doubts": ["In cell 2 the guest leaves the film damaged, so a lower way probably exists, which may be a collective one."]}, "run_times": ["further relaxations at one charge, in r²SCAN at the searches' cutoff, in our DFT code, 2 runs (113 atoms): 97 to 125 s each on one H100.", "a stretch of the search for hops, in r²SCAN at the searches' cutoff, in our DFT code, 4 runs (113 atoms): 554 to 1,310 s each on one H100.", "searches for saddles and their ends with a learned potential, and not DFT, 2 runs (113 atoms): 386 to 466 s each on one shared H100.", "saddles from proposed paths, in r²SCAN at the searches' cutoff, in our DFT code (113 atoms): 239 s on one H100.", "bands that could complete a lower chain, in r²SCAN at the searches' cutoff, in our DFT code, 3 runs (113 atoms): 78 to 79 s each on one H100.", "single points in r²SCAN, with the search for lower states, in our DFT code, 7 runs (112 to 113 atoms): 35 to 662 s each on 8 vCPUs (AMD EPYC 9755).", "single points in r²SCAN, then r²SCAN+rVV10, then PBEsol, with the search for lower states, in our DFT code, 4 runs (113 atoms): 193 to 510 s each on 8 vCPUs (AMD EPYC 9755, Intel Xeon).", "single points in HSE06, then DD-PBE0, with the search for lower states, in our DFT code, 4 runs (113 atoms): 27 to 30 s each on one H100.", "relaxations of the film with the guest taken out, in r²SCAN at the searches' cutoff, in our DFT code, 2 runs (112 atoms): 155 to 202 s each on 4 vCPUs (AMD EPYC 9755)."]}